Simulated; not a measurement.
{"stack_from_the_bottom_up": "Al3Ti(112) | 7 atomic planes of Ta-terminated rock-salt TaN(111) | Al3Ti(112)", "subject": "The electrical resistance and the adhesion of a thin crystalline layer between two conductors, as at the floor of a via in a chip's wiring.", "series": ["Conductors on both sides of 7 atomic planes of Ta-terminated rock-salt TaN(111) (what changes is the conductor, and with it the match of the lattices)", "Liners between two crystals of Al3Ti(112) (what changes is the liner, which is one sheet, a film of about 1 nm, or a few such films)"], "method": {"structure": "Plane-wave PAW r²SCAN in our DFT code, at 0 K, with a smooth cutoff centred on 510 eV and no spin–orbit coupling. The slab has 190 atoms and 83 Å², with vacuum beyond it and a dipole correction. Its crystals share one plane lattice, at which each bulk was relaxed along the normal. Each lead's outer planes keep that bulk's spacing, and the upper ones move as one block. The rest was relaxed with 10 k-points in the plane and 0.2 eV of Gaussian smearing, with spin. The candidate forms were ranked without spin, and only the lowest few were tried with it.", "search": "The learned potentials PET-MAD-XS and PET-MAD proposed forms, in 585 relaxations and short anneals. Those varied each crystal's translation and twin, and the number of each lead's atoms at its face (by whole formula units), which come from or go to its bulk. 2 of 2 independent searches ended within 0.01 J/m² of PET-MAD's lowest. r²SCAN relaxed 5 forms, and the lowest that kept both leads' crystals whole is given, whose start PET-MAD had put 0.04 J/m² over its own. The faces, their terminations and orientation, and the repeat were chosen, and not searched. The interfaces were kept sharp, so mixing and reaction weren't tried. A separate search, which let N move, follows the structure.", "resistance": "Landauer transmission at zero bias between two semi-infinite perfect crystals, from plane-wave PAW DFT in our DFT code, in r²SCAN, PBEsol and LAK (the meta-GGA of Lebeda, Aschebrock and Kümmel), all on one structure. The junction's potential comes from a slab of 310 atoms, with about 15 Å or more of each crystal, k-points that span 38 Å or more, a Gaussian smearing of 0.1 eV and no search for lower electronic states. Each crystal's potential comes from a bulk run of its own. The plane waves fade out smoothly around 510 eV in r²SCAN, 480 eV in PBEsol and 570 eV in LAK. The conductance per area, G, is averaged over the electrons' energies at 300 K, with the atoms at rest, and is summed over 56 inequivalent k-points in r²SCAN, on a fixed mesh of 18×6. With G₁ and G₂ the perfect crystals' ballistic conductances, the specific resistance is 1/G − (1/G₁ + 1/G₂)/2, a formula that takes the arriving electrons' directions to be randomised. 1 fΩ m² is 10⁻¹⁵ Ω m².", "adhesion": "The work of adhesion parts two materials. A bare lead is left with a perfect, pure face, for which any atoms come from or go to its bulk, and a film stays on its other side. The stack has the same layers from both ends, so only its upper side was parted. Each half keeps the stack's plane lattice, and was shaken and relaxed by r²SCAN, with no search for reconstructions. The energies are single points with 22 k-points and 0.15 eV of smearing, extrapolated to none, each with a search for lower electronic states, which tries other magnetic orders in r²SCAN only. PBEsol and RPBE use r²SCAN's structures, scaled evenly to their own mean volume of the two leads."}, "checks_and_errors": {"resistance": "This method missed its lab check. On sharp joins of 27 pairs of elemental metals, the main method differed from the resistances measured in cold, mostly sputtered multilayers by a factor of 1.8 on average, with 16 too high, and several off by over threefold. A magnet counted by a quarter of the sum of its two spins' resistances. Without the 4 pairs that mix most in those samples the mean factor was 1.6. Where two pairs' measurements differ by over 75%, it ordered them rightly 83% of the time. Through a layer of h-BN it was many orders of magnitude under the one measurement, whose transferred sheet may not have been in clean contact. We found no usable measurement for a conducting liner, a residue or a compound's join. As a second code, SIESTA with TBtrans repeated 88 of our smaller junctions in PBEsol, on the same structures and by the same formula. Of those, 53 had a liner or residue, and 81 were drawn at random. It gave no result on 2 more. It hadn't finished 2 more. Our DFT code's whole resistance differed from SIESTA's by a median 1.9%, and by at most 17%.", "adhesion": "Works of adhesion missed our lab check, on 12 similar pairs, nearly all with Cu. Clean cells at 0 K differed from the measurements, most of which were made hot, by 99% of their size on average (10 too high).", "our_tests_of_these_stacks": "In 12 stacks, longer leads with refined k-points moved the resistance by under 4%, but by 9% through graphene. In eight, denser k-points moved the work by under 1%. Relaxing 4 Å more of each lead moved the work by up to 3%, and the resistance by up to 4% in six joins and by 5, 9 and 21% through three crystalline films. In 11 such stacks drawn at random, a search of twice the effort from another seed found a form over 0.01 J/m² lower once, by 0.08 J/m². The match matters more: Mo(001) | TiN(001) | Mo(001) had about three times the resistance and twice the adhesion with Mo[100] along TiN[110], atom for atom, as with their cube axes aligned, at 8:9 cells. ", "limits": "The film has no vacancies or grain boundaries, and its atoms are at rest, so it lacks a real film's own resistivity, and its resistance needn't rise with its thickness. A real liner is often amorphous, off its formula or oxidised. A small repeat has no widely spaced misfit dislocations, and fixes the crystals' orientation and strain. The given work keeps TaN's Ta face ideal, both in the stack and bare, though the bare face is only a local minimum. "}, "layers_in_r²SCAN": {"lower Al3Ti": {"crystal": "D022", "surface_cells": 3, "principal_strains_in_the_plane_percent": [0.8, -0.1], "strain_along_the_normal_percent": -0.1}, "TaN": {"crystal": "rock salt", "surface_cells": 10, "principal_strains_in_the_plane_percent": [0.3, -1.5], "height_from_its_lowest_atom_to_its_highest_A": 8.02, "mean_and_largest_distance_of_an_atom_from_its_crystal's_site_A": [0.17, 0.26], "least_angle_between_its_closest_rows_of_metal_atoms_and_those_of_the_crystal_below_deg": 28}, "upper Al3Ti": {"crystal": "D022", "surface_cells": 3, "principal_strains_in_the_plane_percent": [0.8, -0.1], "strain_along_the_normal_percent": -0.1, "least_angle_between_its_closest_rows_of_metal_atoms_and_those_of_the_crystal_below_deg": 28, "orientation": "the lower lead's"}, "atoms_added_to_the_lower_and_the_upper_lead's_perfect_face": [0, 0]}, "resistance": {"by_method": {"r²SCAN": {"specific_resistance_fOhm_m2": 3.1, "conductance_per_fOhm_m2": 0.1978, "perfect_crystal's_ballistic_conductance_per_fOhm_m2": 0.511, "percent_of_channels_reflected": 61.3, "change_in_the_resistance_on_every_other_k_point_percent": -1.4}, "PBEsol": {"specific_resistance_fOhm_m2": 3.08, "conductance_per_fOhm_m2": 0.198, "perfect_crystal's_ballistic_conductance_per_fOhm_m2": 0.508, "percent_of_channels_reflected": 61.0, "change_in_the_resistance_on_every_other_k_point_percent": 2.0}, "LAK": {"specific_resistance_fOhm_m2": 3.07, "conductance_per_fOhm_m2": 0.1992, "perfect_crystal's_ballistic_conductance_per_fOhm_m2": 0.513, "percent_of_channels_reflected": 61.2, "change_in_the_resistance_on_every_other_k_point_percent": -2.9}}, "range_across_methods_as_percent_of_their_mean": 0.8, "what_it_adds_to_a_via_of_10_by_10_nm_in_r²SCAN_ohm": 31.0}, "adhesion": {"TaN | upper Al3Ti": {"work_of_adhesion_J_m2": {"r²SCAN": 3.92, "PBEsol": 4.08, "RPBE": 3.39}, "work_functions_of_the_parted_faces_in_r²SCAN_eV": {"lower half": 4.94, "upper half": 4.1}}}, "other_low_forms": [{"r²SCAN_energy_over_the_given_form_J_m2": 0.021, "r²SCAN_specific_resistance_fOhm_m2": 3.53}], "with_copper_for_comparison": {"Cu(111) | 7 atomic planes of Ta-terminated rock-salt TaN(111) | Cu(111)": {"specific_resistance_fOhm_m2": {"r²SCAN": 2.15, "PBEsol": 2.08, "LAK": 2.22}, "least_work_of_adhesion_J_m2": {"r²SCAN": 4.02, "PBEsol": 4.27, "RPBE": 3.26}, "notes": ["These values are for the TaN's ideal Ta face. The lowest form that we found with N moved out from beneath such a face (2 N at the lower face and 2 N at the upper face, where each plane has 9 sites) is 0.63 J/m² lower in r²SCAN (8% of the two interfaces' summed works). Its resistance in fΩ m² is 3.26 in r²SCAN, 3.02 in PBEsol and 3.39 in LAK. Parting that form where it has such N takes 3.08 and 3.06 J/m² in r²SCAN, counted to bare TaN that keeps the moved N, and not to the ideal bare face, which mostly lies higher. That form also has the other twin and another number of atoms at a conductor's face."]}}, "bonds_and_charges_in_r²SCAN": {"lower Al3Ti | TaN": {"spacing_of_the_two_first_layers_A": 2.39, "their_ranges_of_heights_A": [0.6, 0.33], "pairs_of_the_two_materials": {"Al-N": {"shortest_A": 3.58}, "Al-Ta": {"shortest_A": 2.6, "within_3.19_A": {"per_nm2": 20.6, "mean_A": 2.8}}, "Ti-N": {"shortest_A": 3.78}, "Ti-Ta": {"shortest_A": 2.69, "within_3.48_A": {"per_nm2": 8.5, "mean_A": 2.95}}}, "atoms_at_the_interface": {"lower Al3Ti": {"Al": {"atoms": 9, "mean_hirshfeld_moment_muB": 0.0}, "Ti": {"atoms": 3, "mean_hirshfeld_moment_muB": 0.0}}, "TaN": {"Ta": {"atoms": 10, "mean_hirshfeld_moment_muB": 0.0}}}}, "TaN | upper Al3Ti": {"spacing_of_the_two_first_layers_A": 2.39, "their_ranges_of_heights_A": [0.33, 0.6], "pairs_of_the_two_materials": {"N-Al": {"shortest_A": 3.58}, "N-Ti": {"shortest_A": 3.78}, "Ta-Al": {"shortest_A": 2.6, "within_3.19_A": {"per_nm2": 20.6, "mean_A": 2.8}}, "Ta-Ti": {"shortest_A": 2.69, "within_3.48_A": {"per_nm2": 8.5, "mean_A": 2.95}}}, "atoms_at_the_interface": {"TaN": {"Ta": {"atoms": 10, "mean_hirshfeld_moment_muB": 0.0}}, "upper Al3Ti": {"Al": {"atoms": 9, "mean_hirshfeld_moment_muB": 0.0}, "Ti": {"atoms": 3, "mean_hirshfeld_moment_muB": -0.02}}}}, "the leads' deeper relaxed planes": {"lower Al3Ti": {"Al": {"atoms": 18, "mean_hirshfeld_moment_muB": 0.0}, "Ti": {"atoms": 6, "mean_hirshfeld_moment_muB": 0.01}}, "upper Al3Ti": {"Al": {"atoms": 18, "mean_hirshfeld_moment_muB": 0.0}, "Ti": {"atoms": 6, "mean_hirshfeld_moment_muB": 0.0}}}}, "notes": ["These values are for the TaN's ideal Ta face. The lowest form that we found with N moved out from beneath such a face (5 N at the lower face and 5 N at the upper face, where each plane has 10 sites) is 1.63 J/m² lower in r²SCAN (21% of the two interfaces' summed works). Its resistance in fΩ m² is 5.77 in r²SCAN, 5.64 in PBEsol and 5.71 in LAK. Parting that form where it has such N takes 2.82 and 2.76 J/m² in r²SCAN, counted to bare TaN that keeps the moved N, and not to the ideal bare face, which mostly lies higher.", "r²SCAN found moments of up to 0.7 μB in the stack, 0.7 μB in the lower half and 0.7 μB in the upper half, counting the slab's far faces. The other methods' single points lost them, so those moments may be an artefact of r²SCAN."], "structure": {"about": "The relaxed slab. Its first 24 atoms and its next 24 are perfect crystal, which the lower and the upper lead continue.", "cell_A": [[5.4008, 0.0, 0.0], [0.0, 15.3084, 0.0], [0.0, 0.0, 44.0]], "atoms_A": [["Al", 4.049, 6.942, 8.784], ["Al", 4.049, 1.839, 8.784], ["Al", 4.049, 12.045, 8.784], ["Al", 1.351, 6.942, 8.784], ["Al", 1.351, 1.839, 8.784], ["Al", 1.351, 12.045, 8.784], ["Al", 2.7, 9.493, 8.784], ["Al", 2.7, 4.39, 8.784], ["Al", 2.7, 14.596, 8.784], ["Ti", 0.0, 9.493, 8.784], ["Ti", 0.0, 4.39, 8.784], ["Ti", 0.0, 14.596, 8.784], ["Al", 1.349, 5.488, 6.5], ["Al", 1.349, 0.385, 6.5], ["Al", 1.349, 10.591, 6.5], ["Al", 4.052, 5.488, 6.5], ["Al", 4.052, 0.385, 6.5], ["Al", 4.052, 10.591, 6.5], ["Al", 0.0, 8.039, 6.5], ["Al", 0.0, 2.937, 6.5], ["Al", 0.0, 13.142, 6.5], ["Ti", 2.7, 8.039, 6.5], ["Ti", 2.7, 2.937, 6.5], ["Ti", 2.7, 13.142, 6.5], ["Ti", 2.865, 8.744, 35.027], ["Ti", 2.865, 3.641, 35.027], ["Ti", 2.865, 13.847, 35.027], ["Al", 0.165, 8.744, 35.027], ["Al", 0.165, 3.641, 35.027], ["Al", 0.165, 13.847, 35.027], ["Al", 4.217, 6.193, 35.027], ["Al", 4.217, 1.09, 35.027], ["Al", 4.217, 11.295, 35.027], ["Al", 1.514, 6.193, 35.027], ["Al", 1.514, 1.09, 35.027], ["Al", 1.514, 11.295, 35.027], ["Ti", 0.165, 10.198, 37.311], ["Ti", 0.165, 5.095, 37.311], ["Ti", 0.165, -0.008, 37.311], ["Al", 2.865, 10.198, 37.311], ["Al", 2.865, 5.095, 37.311], ["Al", 2.865, -0.008, 37.311], ["Al", 1.516, 7.646, 37.311], ["Al", 1.516, 2.544, 37.311], ["Al", 1.516, 12.749, 37.311], ["Al", 4.214, 7.646, 37.311], ["Al", 4.214, 2.544, 37.311], ["Al", 4.214, 12.749, 37.311], ["Al", 1.372, 11.537, 15.822], ["Al", 1.301, 6.296, 15.798], ["Al", 1.308, 1.292, 15.778], ["Al", 3.988, 11.52, 15.85], ["Al", 4.088, 6.276, 15.811], ["Al", 4.073, 1.31, 15.799], ["Al", 5.392, 13.98, 15.417], ["Al", 0.004, 9.122, 15.524], ["Al", 2.731, 3.783, 15.249], ["Ti", 2.695, 14.121, 15.645], ["Ti", 2.701, 8.621, 15.647], ["Ti", 0.028, 3.828, 15.663], ["Al", 4.021, 9.873, 13.379], ["Al", 4.097, 4.786, 13.277], ["Al", 4.037, 14.995, 13.325], ["Al", 1.37, 9.877, 13.379], ["Al", 1.32, 4.786, 13.283], ["Al", 1.351, 14.992, 13.32], ["Al", 2.694, 12.458, 13.405], ["Al", 2.699, 7.306, 13.369], ["Al", 2.684, 2.141, 13.264], ["Ti", 5.394, 12.381, 13.368], ["Ti", -0.002, 7.285, 13.412], ["Ti", 5.386, 2.195, 13.342], ["Al", 1.351, 8.402, 11.086], ["Al", 1.346, 3.294, 11.045], ["Al", 1.349, 13.495, 11.068], ["Al", 4.046, 8.402, 11.085], ["Al", 4.046, 3.292, 11.045], ["Al", 4.045, 13.495, 11.07], ["Al", -0.003, 10.949, 11.083], ["Al", 0.0, 5.903, 11.04], ["Al", -0.004, 0.749, 11.061], ["Ti", 2.697, 10.949, 11.115], ["Ti", 2.701, 5.84, 11.106], ["Ti", 2.697, 0.728, 11.053], ["Ta", 2.669, 6.878, 18.085], ["Ta", 0.008, 5.281, 18.1], ["Ta", 2.662, 3.74, 17.894], ["Ta", -0.002, 2.237, 18.121], ["Ta", 2.663, 0.654, 18.086], ["Ta", 0.011, 14.572, 17.953], ["Ta", 2.657, 12.917, 18.053], ["Ta", -0.005, 11.414, 18.221], ["Ta", 2.652, 9.934, 18.011], ["Ta", 0.024, 8.273, 18.017], ["N", 1.879, 5.245, 19.386], ["N", 4.348, 3.769, 19.285], ["N", 1.898, 2.276, 19.394], ["N", 4.38, 0.642, 19.326], ["N", 1.789, 14.463, 19.427], ["N", 4.418, 13.048, 19.279], ["N", 1.895, 11.411, 19.483], ["N", 4.388, 9.814, 19.268], ["N", 1.833, 8.387, 19.418], ["N", 4.38, 6.855, 19.329], ["Ta", 0.794, 6.791, 20.518], ["Ta", 3.742, 5.282, 20.72], ["Ta", 0.789, 3.75, 20.584], ["Ta", 3.744, 2.244, 20.722], ["Ta", 0.777, 0.761, 20.534], ["Ta", 3.681, 14.464, 20.759], ["Ta", 0.759, 12.892, 20.565], ["Ta", 3.735, 11.42, 20.713], ["Ta", 0.767, 9.913, 20.571], ["Ta", 3.706, 8.384, 20.749], ["N", 0.249, 5.319, 21.998], ["N", 2.645, 3.75, 21.85], ["N", 0.253, 2.213, 22.038], ["N", 2.605, 0.718, 21.77], ["N", 0.213, 14.49, 21.959], ["N", 2.609, 12.92, 21.811], ["N", 0.251, 11.417, 22.061], ["N", 2.624, 9.926, 21.844], ["N", 0.234, 8.313, 21.965], ["N", 2.607, 6.822, 21.749], ["Ta", 4.524, 6.819, 23.096], ["Ta", 2.098, 5.347, 23.245], ["Ta", 4.578, 3.775, 23.05], ["Ta", 2.082, 2.17, 23.275], ["Ta", 4.515, 0.687, 23.087], ["Ta", 2.07, 14.489, 23.225], ["Ta", 4.517, 12.957, 23.089], ["Ta", 2.065, 11.448, 23.291], ["Ta", 4.553, 9.855, 23.061], ["Ta", 2.091, 8.327, 23.238], ["N", 3.842, 5.191, 24.53], ["N", 1.07, 3.776, 24.383], ["N", 3.88, 2.289, 24.483], ["N", 0.96, 0.654, 24.415], ["N", 3.911, 14.47, 24.525], ["N", 0.98, 12.994, 24.424], ["N", 3.88, 11.384, 24.481], ["N", 1.025, 9.853, 24.391], ["N", 3.871, 8.425, 24.541], ["N", 0.963, 6.829, 24.326], ["Ta", 2.863, 6.825, 25.588], ["Ta", 0.202, 5.322, 25.757], ["Ta", 2.848, 3.667, 25.856], ["Ta", 0.196, 2.276, 25.724], ["Ta", 2.86, 0.693, 25.688], ["Ta", 0.197, 14.499, 25.915], ["Ta", 2.851, 12.958, 25.71], ["Ta", 0.19, 11.361, 25.724], ["Ta", 2.834, 9.966, 25.792], ["Ta", 0.207, 8.305, 25.798], ["Al", 1.488, 6.704, 27.988], ["Al", 1.559, 11.942, 28.012], ["Al", 1.552, 1.639, 28.032], ["Al", 4.272, 6.72, 27.959], ["Al", 4.173, 11.962, 27.999], ["Al", 4.188, 1.62, 28.011], ["Al", 2.869, 4.26, 28.393], ["Al", 2.857, 9.12, 28.286], ["Al", 0.13, 14.456, 28.561], ["Ti", 0.165, 4.118, 28.165], ["Ti", 0.159, 9.618, 28.163], ["Ti", 2.833, 14.411, 28.146], ["Al", 4.241, 8.365, 30.431], ["Al", 4.166, 13.452, 30.533], ["Al", 4.225, 3.244, 30.484], ["Al", 1.492, 8.361, 30.431], ["Al", 1.541, 13.453, 30.527], ["Al", 1.511, 3.247, 30.489], ["Al", 0.167, 5.781, 30.405], ["Al", 0.163, 10.933, 30.441], ["Al", 0.178, 0.789, 30.546], ["Ti", 2.868, 5.858, 30.442], ["Ti", 2.864, 10.953, 30.399], ["Ti", 2.876, 0.736, 30.468], ["Al", 1.512, 9.836, 32.725], ["Al", 1.517, 14.945, 32.765], ["Al", 1.514, 4.743, 32.742], ["Al", 4.218, 9.836, 32.725], ["Al", 4.218, 14.946, 32.765], ["Al", 4.219, 4.743, 32.74], ["Al", 2.866, 7.289, 32.727], ["Al", 2.863, 12.336, 32.77], ["Al", 2.867, 2.181, 32.749], ["Ti", 0.166, 7.289, 32.695], ["Ti", 0.162, 12.398, 32.704], ["Ti", 0.166, 2.202, 32.757]]}, "forms_with_N_moved_into_an_interface": {"method": "A separate search moved N from the plane just beneath either Ta face into the interface, and left vacancies. An N counts as moved if it ends beyond the outer Ta plane's mean height. In 540 relaxations, the learned potentials PET-MAD-XS and PET-MAD varied how many moved, their places and the crystals' translation. r²SCAN relaxed their lowest form for 4 counts of moved N. The share between the two faces is the potentials' choice, and an energy covers both. N wasn't taken from deeper planes or dissolved in a neighbour, so a lower form may well exist, and no barrier was calculated. The single points, transmissions and partings are made as for the given form, and the last two only where this one is lower.", "r²SCAN_energy_over_the_lowest_ideal_form_on_the_relaxations'_k_points_J_m2": {"1 N at the lower face and 0 at the upper": -0.2, "4 N at the lower face and 5 at the upper": -1.62, "5 N at the lower face and 5 at the upper": -1.63, "6 N at the lower face and 5 at the upper": -1.47}, "the_lowest": {"form": "At lower Al3Ti | TaN, 5 N, for a plane's 10, lie 1.1 to 1.2 Å beyond the mean height of the TaN's outer Ta plane, and 1.9 to 2.0 Å from the nearest atom (Al) of the other material. At TaN | upper Al3Ti, 5 N, for a plane's 10, lie 1.1 to 1.2 Å beyond the mean height of the TaN's outer Ta plane, and 1.9 to 2.0 Å from the nearest atom (Al) of the other material.", "single_point_energy_over_the_given_form_J_m2": {"r²SCAN": -1.63, "PBEsol": -1.52, "RPBE": -1.58}, "specific_resistance_fOhm_m2": {"r²SCAN": 5.77, "PBEsol": 5.64, "LAK": 5.71}, "work_of_adhesion_with_the_moved_N_left_on_the_TaN_J_m2": {"lower Al3Ti | TaN": {"r²SCAN": 2.82, "PBEsol": 3.14, "RPBE": 2.26}, "TaN | upper Al3Ti": {"r²SCAN": 2.76, "PBEsol": 3.08, "RPBE": 2.2}}, "notes": ["Its work is counted to a bare face that keeps that N, whereas the given form's is counted to the ideal one. So it can be the smaller though this stack is lower, and a cut that takes the N from the TaN wasn't tried.", "The TaN's distortion and the other material's face can change too, so the changes in energy and resistance needn't be the moved N's alone.", "r²SCAN gives this form or the given one moments, in separate searches, so part of their difference may be one of magnetic state."], "structure": {"about": "The relaxed slab. Its first 24 atoms and its next 24 are perfect crystal, which the lower and the upper lead continue.", "cell_A": [[5.4008, 0.0, 0.0], [0.0, 15.3084, 0.0], [0.0, 0.0, 44.0]], "atoms_A": [["Al", 4.049, 6.942, 8.784], ["Al", 4.049, 1.839, 8.784], ["Al", 4.049, 12.045, 8.784], ["Al", 1.351, 6.942, 8.784], ["Al", 1.351, 1.839, 8.784], ["Al", 1.351, 12.045, 8.784], ["Al", 2.7, 9.493, 8.784], ["Al", 2.7, 4.39, 8.784], ["Al", 2.7, 14.596, 8.784], ["Ti", 0.0, 9.493, 8.784], ["Ti", 0.0, 4.39, 8.784], ["Ti", 0.0, 14.596, 8.784], ["Al", 1.349, 5.488, 6.5], ["Al", 1.349, 0.385, 6.5], ["Al", 1.349, 10.591, 6.5], ["Al", 4.052, 5.488, 6.5], ["Al", 4.052, 0.385, 6.5], ["Al", 4.052, 10.591, 6.5], ["Al", 0.0, 8.039, 6.5], ["Al", 0.0, 2.937, 6.5], ["Al", 0.0, 13.142, 6.5], ["Ti", 2.7, 8.039, 6.5], ["Ti", 2.7, 2.937, 6.5], ["Ti", 2.7, 13.142, 6.5], ["Ti", 4.399, 13.085, 34.985], ["Ti", 4.399, 7.982, 34.985], ["Ti", 4.399, 2.879, 34.985], ["Al", 1.699, 13.085, 34.985], ["Al", 1.699, 7.982, 34.985], ["Al", 1.699, 2.879, 34.985], ["Al", 0.35, 10.533, 34.985], ["Al", 0.35, 5.431, 34.985], ["Al", 0.35, 0.328, 34.985], ["Al", 3.048, 10.533, 34.985], ["Al", 3.048, 5.431, 34.985], ["Al", 3.048, 0.328, 34.985], ["Ti", 1.699, 14.539, 37.269], ["Ti", 1.699, 9.436, 37.269], ["Ti", 1.699, 4.333, 37.269], ["Al", 4.399, 14.539, 37.269], ["Al", 4.399, 9.436, 37.269], ["Al", 4.399, 4.333, 37.269], ["Al", 3.05, 11.987, 37.269], ["Al", 3.05, 6.884, 37.269], ["Al", 3.05, 1.782, 37.269], ["Al", 0.347, 11.987, 37.269], ["Al", 0.347, 6.884, 37.269], ["Al", 0.347, 1.782, 37.269], ["Al", 1.351, 11.302, 15.739], ["Al", 1.388, 6.462, 15.555], ["Al", 1.222, 1.592, 15.795], ["Al", 4.044, 11.379, 15.504], ["Al", 4.069, 6.485, 15.738], ["Al", 3.928, 0.941, 15.771], ["Al", 0.091, 13.956, 15.425], ["Al", 0.06, 8.98, 15.646], ["Al", 2.925, 3.702, 15.378], ["Ti", 2.804, 13.829, 15.71], ["Ti", 2.79, 8.771, 15.717], ["Ti", 0.175, 4.051, 15.733], ["Al", 4.076, 9.857, 13.31], ["Al", 4.117, 4.82, 13.323], ["Al", 4.039, 14.968, 13.322], ["Al", 1.363, 9.887, 13.376], ["Al", 1.377, 4.764, 13.295], ["Al", 1.342, 15.006, 13.335], ["Al", 2.71, 12.432, 13.342], ["Al", 2.749, 7.383, 13.352], ["Al", 2.606, 2.144, 13.312], ["Ti", 0.013, 12.406, 13.331], ["Ti", 0.036, 7.296, 13.393], ["Ti", 5.298, 2.206, 13.401], ["Al", 1.365, 8.401, 11.08], ["Al", 1.323, 3.29, 11.057], ["Al", 1.349, 13.507, 11.067], ["Al", 4.059, 8.394, 11.058], ["Al", 4.023, 3.296, 11.075], ["Al", 4.044, 13.504, 11.051], ["Al", 0.008, 10.96, 11.052], ["Al", 0.014, 5.873, 11.05], ["Al", 5.38, 0.766, 11.069], ["Ti", 2.708, 10.945, 11.092], ["Ti", 2.709, 5.837, 11.126], ["Ti", 2.684, 0.733, 11.074], ["Ta", 2.026, 9.647, 18.232], ["Ta", 4.785, 8.169, 18.188], ["Ta", 2.117, 6.633, 18.213], ["Ta", 4.827, 5.167, 18.25], ["Ta", 2.137, 3.527, 18.05], ["Ta", 4.855, 2.131, 18.13], ["Ta", 2.135, 0.422, 18.088], ["Ta", 4.802, 14.338, 18.071], ["Ta", 2.088, 12.683, 18.201], ["Ta", 4.739, 11.208, 18.181], ["N", 1.168, 8.12, 17.014], ["N", 3.892, 6.675, 19.459], ["N", 1.186, 5.214, 17.028], ["N", 3.993, 3.69, 16.987], ["N", 1.271, 2.015, 19.349], ["N", 3.939, 0.536, 19.346], ["N", 1.215, 14.151, 16.972], ["N", 3.871, 12.669, 16.999], ["N", 1.157, 11.192, 19.461], ["N", 3.875, 9.68, 19.447], ["Ta", 0.358, 9.543, 20.569], ["Ta", 2.831, 8.145, 20.612], ["Ta", 0.369, 6.662, 20.61], ["Ta", 2.981, 5.025, 20.587], ["Ta", 0.225, 3.636, 20.511], ["Ta", 3.096, 2.177, 20.497], ["Ta", 0.378, 0.362, 20.513], ["Ta", 2.962, 14.218, 20.506], ["Ta", 0.172, 12.788, 20.535], ["Ta", 3.037, 11.357, 20.622], ["N", 4.733, 8.106, 21.934], ["N", 2.097, 6.643, 21.972], ["N", 4.799, 5.078, 21.939], ["N", 2.031, 3.525, 21.847], ["N", 4.841, 1.996, 21.846], ["N", 2.123, 0.501, 21.811], ["N", 4.798, 14.364, 21.899], ["N", 2.069, 12.72, 21.912], ["N", 4.786, 11.209, 21.89], ["N", 2.123, 9.707, 21.947], ["Ta", 4.05, 9.679, 23.267], ["Ta", 1.088, 8.286, 23.304], ["Ta", 3.821, 6.451, 23.265], ["Ta", 1.336, 5.059, 23.218], ["Ta", 3.83, 3.504, 23.254], ["Ta", 1.304, 1.991, 23.159], ["Ta", 3.804, 0.531, 23.234], ["Ta", 1.264, 14.202, 23.23], ["Ta", 3.942, 12.865, 23.233], ["Ta", 1.105, 11.188, 23.257], ["N", 2.994, 8.127, 24.428], ["N", 0.293, 6.593, 24.41], ["N", 2.997, 5.012, 26.742], ["N", 0.295, 3.542, 24.358], ["N", 3.034, 2.059, 26.806], ["N", 0.308, 0.538, 24.388], ["N", 3.096, 14.241, 26.786], ["N", 0.31, 12.723, 26.882], ["N", 3.03, 11.222, 24.37], ["N", 0.347, 9.748, 26.819], ["Ta", 2.072, 9.701, 25.603], ["Ta", 4.797, 8.13, 25.728], ["Ta", 2.079, 6.563, 25.647], ["Ta", 4.772, 5.066, 25.656], ["Ta", 2.073, 3.522, 25.586], ["Ta", 4.788, 2.065, 25.66], ["Ta", 2.083, 0.522, 25.658], ["Ta", 4.836, 14.333, 25.621], ["Ta", 2.14, 12.747, 25.604], ["Ta", 4.827, 11.243, 25.621], ["Al", 3.064, 11.14, 28.05], ["Al", 2.948, 0.909, 28.321], ["Al", 3.173, 6.309, 28.172], ["Al", 0.432, 11.191, 28.217], ["Al", 0.23, 0.814, 28.019], ["Al", 0.398, 6.369, 27.998], ["Al", 4.446, 8.785, 28.292], ["Al", 4.275, 13.614, 28.215], ["Al", 0.636, 3.658, 27.957], ["Ti", 1.744, 8.698, 28.119], ["Ti", 1.583, 13.856, 28.133], ["Ti", 3.425, 3.601, 28.077], ["Al", 0.317, 12.721, 30.48], ["Al", 0.225, 2.478, 30.36], ["Al", 0.395, 7.617, 30.412], ["Al", 3.006, 12.694, 30.416], ["Al", 2.974, 2.482, 30.543], ["Al", 3.094, 7.661, 30.492], ["Al", 1.723, 10.146, 30.448], ["Al", 1.615, 15.225, 30.483], ["Al", 1.769, 4.983, 30.213], ["Ti", 4.418, 10.225, 30.45], ["Ti", 4.332, 15.265, 30.386], ["Ti", 4.461, 5.095, 30.343], ["Al", 3.024, 14.182, 32.706], ["Al", 3.059, 3.994, 32.719], ["Al", 3.055, 9.079, 32.731], ["Al", 0.321, 14.187, 32.725], ["Al", 0.372, 3.973, 32.651], ["Al", 0.359, 9.068, 32.71], ["Al", 4.389, 11.627, 32.726], ["Al", 4.372, 1.422, 32.707], ["Al", 4.426, 6.501, 32.692], ["Ti", 1.686, 11.634, 32.687], ["Ti", 1.674, 1.436, 32.681], ["Ti", 1.724, 6.502, 32.629]]}}}, "run_times": ["r²SCAN relaxation of a bulk crystal, in our DFT code (4 atoms): 19 s on 16 vCPUs (AMD EPYC).", "r²SCAN relaxation of a bulk crystal, in our DFT code (2 atoms): 6 s on 8 vCPUs (AMD EPYC).", "r²SCAN relaxation of the bulk crystals on their common plane lattice, in our DFT code (4 atoms): 105 s on 16 vCPUs (AMD EPYC).", "search for the stack's forms with the learned potentials PET-MAD-XS and PET-MAD, 2 runs (190 atoms): 1,700 to 2,026 s each on 16 vCPUs (AMD EPYC).", "r²SCAN relaxation of the stack, in our DFT code, 12 runs (190 atoms): 34 to 56 s each on one H100.", "r²SCAN single point, in our DFT code, 9 runs (130 to 190 atoms): 167 to 327 s each on one H100.", "r²SCAN relaxation of one of the parted halves, in our DFT code, 7 runs (60 to 130 atoms): 10 to 30 s each on one H100.", "PBEsol relaxation of a bulk crystal, in our DFT code (4 atoms): 27 s on 16 vCPUs (AMD EPYC).", "PBEsol single point, in our DFT code, 5 runs (130 to 190 atoms): 64 to 85 s each on one H100.", "RPBE relaxation of a bulk crystal, in our DFT code (4 atoms): 24 s on 16 vCPUs (AMD EPYC).", "RPBE single point, in our DFT code, 5 runs (130 to 190 atoms): 73 to 103 s each on one H100.", "r²SCAN relaxation of one of the parted halves, in our DFT code, 2 runs (60 atoms): 80 to 1,076 s each on 16 vCPUs (AMD EPYC, Intel Xeon).", "r²SCAN single point, in our DFT code, 6 runs (60 atoms): 1,081 to 2,607 s each on 16 vCPUs (AMD EPYC, AMD EPYC 9755, Intel Xeon).", "PBEsol single point, in our DFT code, 3 runs (60 atoms): 284 to 657 s each on 16 vCPUs (AMD EPYC, Intel Xeon).", "RPBE single point, in our DFT code, 3 runs (60 atoms): 265 to 631 s each on 16 vCPUs (AMD EPYC, AMD EPYC 9755).", "r²SCAN transmission in our DFT code, 3 runs (310 atoms): 166 to 186 s each on one H100.", "PBEsol transmission in our DFT code, 2 runs (310 atoms): 153 to 169 s each on one H100.", "LAK transmission in our DFT code, 2 runs (310 atoms): 195 to 198 s each on one H100.", "search for forms with N moved into an interface with the learned potentials PET-MAD-XS and PET-MAD (190 atoms): 1,211 s on 16 vCPUs (Intel Xeon)."]}